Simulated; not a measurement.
{"series": "SiCl* → Cl* + Si* on tetragonal MoSi₂(112)", "what_changes": "the layer that covers the face", "about": "These values are gathered from the members' own records, and the series may have further members that aren't given here. A pair of members is compared in the methods that have both. The methods disagree on it if two put it in opposite orders, each by more than any stated margin, and it's otherwise too close to tell if one is within that margin. Signs are counted likewise. A percentage is null where the mean size is within the margin. Agreement between methods doesn't show that they're right.", "quantities": [{"quantity": "the top above the reactants, in eV", "methods_and_checks": ["Plane-wave PAW DFT. rev-vdW-DF2 made the structures and vibrations, from starts that learned potentials proposed, and r²SCAN+rVV10, optB88-vdW and RPBE are single points on those structures. optB88-vdW is close kin to rev-vdW-DF2, so their agreement shows little. RPBE has no dispersion, so it binds large fragments too weakly, to the slab and to each other. A star marks what is adsorbed. Energies are electronic, with no zero-point energy unless they say so. PET-MAD ran with D3 dispersion. A covered cell keeps its whole layer, and no barrier to getting through that is counted. Against 15 barriers of small molecules on Ru, Rh, Ir and NiAl, derived from measurements (three are those of functionals that match molecular beams, one of them RPBE), the mean absolute error was 0.41 eV (46% of the mean size) in rev-vdW-DF2, 0.50 (55%) in r²SCAN+rVV10, 0.35 (39%) in optB88-vdW and 0.16 (18%) in RPBE. On average rev-vdW-DF2 put the 7 from the gas 0.56 eV (77%) too low, the 5 splittings on the surface 0.29 eV (31%) too low and the 3 recombinations 0.28 eV (22%) too high. In rev-vdW-DF2, 29 differences between them of over 0.2 eV (0.87 on average) were 58% off, and 86% had the right sign. So rev-vdW-DF2 missed our pass mark (0.2 eV and 25%, with differences under 50% off and 85% right in sign). RPBE met it. Trends between faces are barely tested. No measured case had a halogen, a precursor or a large ligand, or was on Mo or a silicide. That check is of clean faces. Among spectators only two values were checked, water's binding among O on Ru and CO's barrier to burning among O on Rh (with 0.44 of a layer, against the measured 0.5), and the mean absolute error was 0.18 eV (20% of the mean size) in rev-vdW-DF2, 0.33 (37%) in r²SCAN+rVV10, 0.18 (21%) in optB88-vdW and 0.27 (30%) in RPBE. These are too few for a pass."], "members": [{"member": "none", "note": "The saddle's mode hardly changes the reacting Si–Cl distance, so it's mainly another motion, such as a turn, a slide or an approach to the slab.", "rev-vdW-DF2": 0.3, "r²SCAN+rVV10": 0.52, "optB88-vdW": 0.23, "RPBE": 0.35}, {"member": "Si*, 6 in the cell, or 4.8 a nm²", "note": "Its own record lists doubts.", "r²SCAN+rVV10": 1.23, "optB88-vdW": 0.98, "RPBE": 1.19}]}]}